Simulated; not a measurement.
{"material": "amorphous SiO₂/largely crystalline HfO₂ with an oxide layer of 50% Dy and 50% W", "family": "dipole layers between amorphous silica and largely crystalline hafnia", "design": {"dopant": "Dy", "codopant": "W", "share": 50}, "added_cations_1e14_per_cm2": {"Dy": 3.63, "W": 3.63}, "method": "Learned potentials made this structure. NEP89 quenched the two films, and PET-MAD relaxed them, and then, with every mass set to 25 u, melted the middle of the stack at 5000 K, held it at 3200 K for 4.5 ps, cooled it to 1400 K in 9 ps and then to 100 K, and relaxed it. r²SCAN in our DFT code at 500 eV (PAW, Γ point, dipole correction) then relaxed it for up to 12 steps, towards 0.12 eV/Å. Atoms tagged 0 stayed where the potentials put them, and those tagged 2 moved as one body. The undoped stacks' and crystalline oxides' values were calculated beforehand in our DFT code, with the same PAW files. A threshold shift is the vacuum step of a blank, which is the same stack with a layer of HfO₂, less this stack's. The learned potential is poor for open 4f shells, so it melted Y in place of Dy, and only the DFT relaxation tells the two apart. There Dy is trivalent, with its 4f electrons held in the core, so their levels are left out of the gap.", "check_against_measurements": "This method missed its check: for six elements, differences between mean shifts were 0.32 V off, where 0.25 was allowed and predicting no change gives 0.44. That supports a large change's direction, and not its size. The other quantities are unchecked. Measured with Dy alone, in other stacks: about −0.25 V from a 1 nm cap, of which an unknown share reached the interface (Van Elshocht et al., Journal of Vacuum Science and Technology B 27, 209, 2009). No measured shift was compared for W.", "limits": "There is no silicon channel, gate metal or fixed charge, and the layer was put at the interface by hand. The potentials have no explicit long-range electrostatics. PET-MAD's energies favour large dipoles more than r²SCAN's do, so it probably exaggerates differences between layers. The slab's free faces can set its gap. The melt's height is fixed by an assumed volume for each oxide, which the added thickness mostly repeats.", "note": "This is one small glass. Its step scatters from glass to glass by 0.6 to 1.2 V, depending on the layer, so only the mean of many is a prediction. A state's shares are as our DFT code divides it among the atoms, and another division would give other shares.", "caution": "Some of these results are doubtful; see the notes after them.", "zero_of_the_shifts": "The blank only adds HfO₂ to HfO₂, which should shift nothing, yet its vacuum step lies 0.26 ± 0.05 V from that of the stack with no layer, for an unknown cause. So the zero of these shifts is unsure by about that much, and those from the blank were mostly more negative than the measured ones.", "threshold_shift_of_all_cells_V": {"mean": -0.297, "standard_error": 0.073, "cells": 128, "mean_from_the_stack_with_no_layer": -0.032}, "r2SCAN": {"vacuum_step_hafnia_less_silica_eV": -1.315, "slab_gap_eV": 3.347, "highest_filled_state_shares": {"Si": 0.0, "O": 0.96, "Hf": 0.04, "W": 0.0, "Dy": 0.0}, "lowest_empty_state_shares": {"Si": 0.01, "O": 0.4, "Hf": 0.01, "W": 0.56, "Dy": 0.02}, "threshold_shift_V": -0.464, "largest_force_left_eV_per_angstrom": 0.1, "dopants": {"Dy": {"effective_coordination_number": 5.32, "oxygen_bond_angstrom": 2.269, "share_of_its_oxygens_on_Si": 0.19, "share_of_its_oxygens_on_Hf": 0.44}, "W": {"effective_coordination_number": 4.61, "oxygen_bond_angstrom": 1.836, "share_of_its_oxygens_on_Si": 0.25, "share_of_its_oxygens_on_Hf": 0.35}}, "Si_O_Si_bridges": 44, "oxygens_on_one_Si": 8, "O_O_bonds": 0}, "structure_from_the_learned_potentials": {"cell_angstrom": [10.5, 10.5, 30.0], "elements": "Si O O Si O O O O O O O O O O Si O O O O Si O Si O Si O O O Si O O Si O Si Si O O O O O Si O O Si Si Si Si Si O O O O O O Si Si O O O Si Si Si Si O O O O O O Si Si O O O O O Hf O O Hf Hf O O O Hf Hf O Hf O Hf O O Hf O O O O O O O O O O Hf Hf O Hf O Hf Hf Hf O O Hf O O O O O O O O Hf O O O O O O Hf O O Hf O Hf Hf O Hf O Hf Hf Hf O O O W O Dy W O W O O O W O O O O Dy Dy Dy O O O O O O O O O", "tags": "01100000110010110111111101010010011001101110101111100110110000110000011012222112121222122211122222122121112111112111221112112121122211112221212211111111111111111111111111", "positions_angstrom": [[5.218, 5.362, 7.972], [1.65, 6.576, 11.604], [8.975, 3.586, 9.35], [4.324, 3.213, 6.083], [1.137, 1.319, 5.899], [6.629, 0.207, 6.101], [0.399, 10.289, 8.053], [4.559, 6.758, 7.413], [3.15, 2.647, 10.041], [2.32, 1.269, 12.206], [2.836, 3.386, 5.441], [2.194, 7.564, 6.629], [0.918, 8.34, 9.935], [7.838, 1.337, 8.218], [1.686, 2.986, 9.394], [9.859, 6.142, 10.018], [4.456, 1.588, 6.212], [8.934, 8.935, 9.667], [7.209, 7.207, 11.077], [8.568, 0.602, 11.943], [5.52, 5.771, 9.527], [4.52, 9.695, 9.359], [3.895, 0.088, 10.526], [6.374, 2.588, 11.911], [0.028, 6.51, 5.48], [7.9, 9.633, 11.984], [10.154, 7.907, 7.634], [0.337, 7.139, 10.894], [5.563, 3.87, 5.207], [4.366, 4.037, 7.505], [0.76, 1.674, 11.969], [4.326, 9.26, 6.26], [7.028, 4.199, 5.909], [9.952, 4.852, 9.053], [9.708, 7.753, 11.891], [3.38, 8.829, 8.625], [7.637, 2.713, 6.117], [5.575, 8.579, 9.845], [4.881, 1.977, 11.988], [1.472, 2.885, 6.177], [6.551, 4.853, 15.283], [6.691, 0.262, 16.568], [5.675, 7.093, 10.509], [0.607, 7.782, 6.31], [0.316, 2.968, 14.638], [0.201, 0.11, 6.432], [8.392, 8.343, 11.117], [6.376, 4.022, 12.69], [10.142, 0.551, 12.408], [4.969, 1.673, 18.676], [4.44, 6.964, 11.57], [1.792, 2.91, 7.769], [9.182, 0.542, 6.12], [5.61, 4.549, 14.025], [8.075, 2.255, 9.526], [9.522, 5.233, 7.53], [6.738, 2.745, 10.33], [0.717, 2.079, 10.379], [10.381, 8.952, 8.866], [7.81, 1.194, 6.617], [5.103, 0.162, 6.653], [3.623, 8.076, 7.199], [0.992, 4.45, 9.438], [8.762, 1.16, 10.458], [5.194, 0.178, 8.261], [0.514, 9.245, 5.596], [6.644, 5.122, 7.204], [0.252, 3.848, 5.704], [9.777, 5.136, 5.943], [3.564, 1.527, 11.178], [0.14, 4.502, 15.058], [8.309, 4.967, 5.221], [0.234, 1.878, 21.106], [5.477, 8.5, 22.968], [5.478, 5.781, 22.784], [1.98, 7.035, 24.366], [1.979, 5.782, 22.784], [5.516, 7.262, 18.952], [8.958, 5.944, 20.719], [5.475, 1.78, 24.357], [7.245, 9.91, 21.111], [3.725, 0.487, 24.722], [3.788, 9.93, 21.11], [7.226, 9.618, 23.254], [0.227, 4.372, 23.272], [1.974, 3.255, 22.975], [3.48, 8.058, 18.718], [7.224, 2.927, 24.792], [8.974, 1.78, 24.36], [8.977, 3.258, 22.979], [9.563, 1.849, 18.862], [3.624, 3.31, 19.449], [7.211, 1.894, 20.305], [7.226, 8.182, 24.788], [1.97, 0.531, 22.771], [8.981, 5.786, 22.79], [8.974, 0.533, 22.771], [1.979, 8.502, 22.968], [0.214, 7.172, 20.886], [0.225, 2.926, 24.793], [5.475, 0.529, 22.77], [3.618, 7.102, 20.549], [3.727, 4.37, 23.264], [2.078, 0.586, 20.635], [0.253, 4.647, 21.195], [5.439, 5.951, 20.636], [3.728, 8.183, 24.787], [1.9, 5.989, 20.645], [7.29, 3.573, 19.129], [0.343, 3.22, 19.666], [8.964, 7.335, 19.147], [3.715, 4.637, 21.112], [5.478, 7.034, 24.367], [5.434, 4.45, 19.175], [7.176, 7.137, 20.904], [4.094, 1.217, 16.146], [7.224, 0.485, 24.727], [3.73, 5.738, 24.739], [4.75, 5.907, 13.908], [5.685, 9.903, 19.075], [1.936, 4.523, 19.226], [3.728, 9.618, 23.25], [9.113, 4.396, 19.373], [8.883, 9.891, 19.038], [7.228, 5.738, 24.744], [2.035, 9.628, 19.128], [8.978, 8.504, 22.976], [0.205, 9.873, 21.002], [9.009, 0.741, 20.604], [5.477, 3.254, 22.973], [0.235, 5.739, 24.747], [1.974, 1.78, 24.359], [7.32, 8.196, 17.313], [5.43, 0.685, 20.668], [7.202, 8.536, 19.448], [7.502, 1.637, 12.649], [0.229, 9.62, 23.252], [0.222, 0.485, 24.727], [8.98, 7.037, 24.372], [0.222, 8.574, 19.356], [7.227, 4.372, 23.269], [3.575, 6.758, 17.154], [3.725, 2.928, 24.788], [0.232, 8.183, 24.786], [8.915, 7.141, 17.051], [10.122, 5.736, 17.223], [8.57, 4.35, 15.99], [3.126, 6.204, 12.754], [3.685, 3.441, 17.346], [3.323, 3.028, 15.673], [2.941, 4.513, 12.604], [7.566, 5.604, 17.615], [2.716, 4.646, 15.386], [5.114, 0.332, 17.347], [4.715, 3.216, 14.49], [10.254, 8.423, 17.132], [1.696, 2.232, 15.248], [7.601, 2.799, 17.32], [5.769, 6.537, 16.765], [1.597, 6.266, 16.239], [8.75, 0.997, 17.072], [3.808, 1.932, 20.923], [2.293, 6.94, 14.176], [9.58, 2.198, 15.407], [0.386, 2.861, 13.018], [7.204, 4.654, 21.086], [4.249, 9.269, 17.13], [1.634, 7.142, 18.789], [8.543, 6.772, 15.37], [1.977, 2.001, 19.158]]}, "structure_after_r2SCAN": {"cell_angstrom": [10.5, 10.5, 30.0], "elements": "Si O O Si O O O O O O O O O O Si O O O O Si O Si O Si O O O Si O O Si O Si Si O O O O O Si O O Si Si Si Si Si O O O O O O Si Si O O O Si Si Si Si O O O O O O Si Si O O O O O Hf O O Hf Hf O O O Hf Hf O Hf O Hf O O Hf O O O O O O O O O O Hf Hf O Hf O Hf Hf Hf O O Hf O O O O O O O O Hf O O O O O O Hf O O Hf O Hf Hf O Hf O Hf Hf Hf O O O W O Dy W O W O O O W O O O O Dy Dy Dy O O O O O O O O O", "tags": "01100000110010110111111101010010011001101110101111100110110000110000011012222112121222122211122222122121112111112111221112112121122211112221212211111111111111111111111111", "positions_angstrom": [[5.218, 5.362, 7.972], [1.702, 6.598, 11.65], [9.059, 3.56, 9.336], [4.324, 3.213, 6.083], [1.137, 1.319, 5.899], [6.629, 0.207, 6.101], [0.399, 10.289, 8.053], [4.559, 6.758, 7.413], [3.2, 2.622, 10.01], [2.391, 1.218, 12.154], [2.836, 3.386, 5.441], [2.194, 7.564, 6.629], [0.93, 8.333, 9.924], [7.838, 1.337, 8.218], [1.732, 2.992, 9.387], [9.91, 6.128, 10.033], [4.456, 1.588, 6.212], [8.949, 8.947, 9.678], [7.244, 7.234, 11.094], [8.627, 0.634, 11.933], [5.554, 5.767, 9.52], [4.552, 9.673, 9.346], [4.011, 0.065, 10.553], [6.438, 2.635, 11.856], [0.028, 6.51, 5.48], [7.971, 9.658, 12.012], [10.154, 7.907, 7.634], [0.387, 7.133, 10.907], [5.563, 3.87, 5.207], [4.366, 4.037, 7.505], [0.848, 1.687, 11.949], [4.326, 9.26, 6.26], [7.028, 4.199, 5.909], [10.003, 4.851, 9.048], [9.753, 7.761, 11.893], [3.38, 8.829, 8.625], [7.637, 2.713, 6.117], [5.634, 8.555, 9.762], [4.938, 2.042, 11.962], [1.472, 2.885, 6.177], [6.911, 5.009, 15.109], [7.087, 0.299, 16.464], [5.731, 7.101, 10.479], [0.607, 7.782, 6.31], [0.677, 3.014, 14.599], [0.201, 0.11, 6.432], [8.434, 8.361, 11.136], [6.516, 4.11, 12.543], [10.193, 0.612, 12.417], [5.37, 1.666, 18.587], [4.487, 7.016, 11.528], [1.792, 2.91, 7.769], [9.182, 0.542, 6.12], [5.878, 4.664, 13.931], [8.132, 2.249, 9.506], [9.522, 5.233, 7.53], [6.788, 2.745, 10.275], [0.764, 2.091, 10.365], [10.381, 8.952, 8.866], [7.81, 1.194, 6.617], [5.103, 0.162, 6.653], [3.623, 8.076, 7.199], [1.056, 4.469, 9.428], [8.816, 1.145, 10.433], [5.194, 0.178, 8.261], [0.514, 9.245, 5.596], [6.644, 5.122, 7.204], [0.252, 3.848, 5.704], [9.777, 5.136, 5.943], [3.642, 1.52, 11.156], [0.515, 4.541, 15.03], [8.309, 4.967, 5.221], [0.632, 1.894, 21.031], [5.898, 8.509, 22.883], [5.899, 5.79, 22.699], [2.401, 7.044, 24.28], [2.4, 5.79, 22.699], [5.927, 7.285, 18.888], [9.365, 5.948, 20.645], [5.896, 1.789, 24.272], [7.671, 9.915, 21.026], [4.146, 0.496, 24.637], [4.217, 9.922, 21.01], [7.647, 9.626, 23.169], [0.648, 4.381, 23.186], [2.395, 3.264, 22.89], [3.895, 8.072, 18.661], [7.644, 2.936, 24.706], [9.395, 1.789, 24.275], [9.398, 3.267, 22.894], [9.978, 1.847, 18.77], [4.032, 3.316, 19.379], [7.629, 1.902, 20.21], [7.647, 8.19, 24.702], [2.391, 0.54, 22.685], [9.402, 5.795, 22.705], [9.394, 0.542, 22.686], [2.4, 8.511, 22.882], [0.63, 7.182, 20.82], [0.645, 2.935, 24.708], [5.896, 0.538, 22.685], [4.025, 7.1, 20.478], [4.148, 4.379, 23.179], [2.498, 0.586, 20.554], [0.677, 4.652, 21.107], [5.847, 5.962, 20.56], [4.149, 8.192, 24.701], [2.31, 5.984, 20.56], [7.686, 3.598, 19.041], [0.746, 3.219, 19.586], [9.365, 7.331, 19.088], [4.117, 4.644, 21.034], [5.898, 7.042, 24.281], [5.829, 4.457, 19.116], [7.583, 7.143, 20.836], [4.465, 1.216, 16.052], [7.644, 0.494, 24.642], [4.151, 5.747, 24.654], [4.931, 5.954, 13.82], [6.132, 9.928, 18.975], [2.343, 4.526, 19.126], [4.149, 9.627, 23.165], [9.508, 4.391, 19.322], [9.302, 9.89, 18.944], [7.649, 5.747, 24.659], [2.439, 9.626, 19.06], [9.399, 8.513, 22.891], [0.614, 9.882, 20.917], [9.424, 0.748, 20.511], [5.898, 3.263, 22.887], [0.656, 5.748, 24.662], [2.394, 1.789, 24.273], [7.74, 8.194, 17.238], [5.853, 0.691, 20.577], [7.612, 8.543, 19.374], [7.558, 1.684, 12.608], [0.65, 9.629, 23.167], [0.643, 0.494, 24.642], [9.401, 7.046, 24.287], [0.63, 8.565, 19.29], [7.647, 4.381, 23.184], [3.982, 6.763, 17.122], [4.146, 2.936, 24.702], [0.653, 8.192, 24.701], [9.317, 7.117, 16.985], [10.457, 5.674, 17.203], [8.899, 4.372, 15.89], [3.235, 6.224, 12.745], [4.112, 3.428, 17.3], [3.697, 3.057, 15.629], [3.054, 4.53, 12.622], [7.916, 5.6, 17.534], [3.077, 4.674, 15.403], [5.512, 0.354, 17.244], [5.086, 3.292, 14.463], [10.703, 8.345, 17.07], [2.069, 2.273, 15.145], [7.997, 2.819, 17.238], [6.15, 6.613, 16.677], [1.949, 6.285, 16.287], [9.138, 1.006, 16.986], [4.233, 1.933, 20.847], [2.506, 6.972, 14.203], [9.952, 2.241, 15.372], [0.589, 2.908, 12.98], [7.61, 4.663, 21.004], [4.684, 9.26, 17.068], [2.04, 7.137, 18.721], [8.99, 6.776, 15.294], [2.388, 1.998, 19.096]]}, "notes_on_the_results": {"known_limit": "Where our DFT code holds a lanthanide's 4f shell in the core, it uses pslibrary's PAW files with an added f projector. That projector was set by agreement with VASP, so a repeat in VASP isn't wholly independent. "}, "run_times": ["melt and quench of 2 cells with the learned potential PET-MAD, 64 runs (170 atoms): 2,054 to 5,430 s each on 4 vCPUs (AMD EPYC, Intel Xeon).", "r²SCAN relaxation in our DFT code, 128 runs (170 atoms): 115 to 960 s each on 16 vCPUs (AMD EPYC, Intel Xeon).", "HSE06 single point in our DFT code, 4 runs (170 atoms): 704 to 1,156 s each on 16 vCPUs (AMD EPYC, Intel Xeon)."]}